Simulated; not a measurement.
{"film": "amorphous In–Ga–Zn oxide (In:Ga:Zn = 2:1:2)", "defect": "one added H", "series": "Added H atoms in amorphous In–Ga–Zn oxide (In:Ga:Zn = 2:1:2), from site to site", "method": "Plane-wave PAW DFT in our DFT code, at the one k-point (¼, ¼, ¼) and at the film's own fixed lattice. r²SCAN found the structures, with the middle of a smooth cutoff at 330 eV in the searches and then at 540 eV. HSE06, DD-PBE0 and HISS are single points at those structures, at 510 eV. DD-PBE0 has 1/ε∞ = 0.265 of exact exchange, by the film's calculated ε∞, and HISS is a double range-separated hybrid. An even number of electrons was relaxed without spin, and then tested for a lower magnetic state in r²SCAN, but in the hybrids only at saddles with a narrow gap. \"HSE06, relaxed\" is no single point, but has each structure converged again in HSE06. At each charge DFT relaxed starting structures about the site, and for a full shell that stayed there a learned potential proposed more. The lowest form at the site was taken, which needn't be the lowest in the cell. Where hops were searched, it then settled, step by step, into any lower minimum that it reaches with its electrons kept, either over less than 0.2 eV or, if that minimum is no hop away, by a way no higher than its lowest hop. Values are for the settled form unless they say otherwise. H was searched throughout one sphere, of radius 3.5 Å about an O, so its forms lie at different places. At +1 it's a hydroxyl. At −1 it was searched as H⁻ on metal, and separately as a hydroxyl beside two electrons that metals trap within 4.2 Å of the H, and a level takes the lower of those in each method unless it says otherwise. That second search mostly began by drawing two metals together as the O between them made way. It had no learned potential, hops or settling, so how fast its form arises is unknown, and charge 0 wasn't started from it. A hop moves an O or H by over 1.5 Å to another site, or changes what an H is bonded to. It keeps any trapped electrons at every minimum and saddle on its way, and in r²SCAN has a barrier back of at least 0.15 eV. Its barrier is r²SCAN's highest saddle over the start, with no zero-point energy or correction for images. Where it has several, those within 0.1 eV of that one were tested too, and some lower ones, as where its prefactor is large. Its rate adds the waiting time over any of them that lengthens the wait by a quarter or more in some method. An untested one may still be the slowest. A rate is along that one way, and counts no time in any minimum but the start. A hop's end may fall further. A single hop may be undone, so these aren't the activation energies of diffusion. Climbing-image nudged elastic bands (NEBs) ran towards the likeliest neighbouring minima. A saddle was sought at each hump, and any that converged was relaxed down both sides, until saddles, or NEBs with no hump, joined the two ends, or a few rounds had run. The lowest hops found are given, with each sort of end in turn. Rates are from harmonic transition-state theory with quantum modes and no thermal expansion, times Skodje and Truhlar's tunnelling factor for a parabolic barrier. A prefactor is one saddle's rate divided by exp(−barrier/kT), so it includes the zero-point energy, which the barrier leaves out. Every method's rate has r²SCAN's prefactor, in which any other mode within 15 cm⁻¹ of zero counts as 15. The modes are the whole cell's, at the lower cutoff. Structures and charges are r²SCAN's. In, Ga and Zn count as bonded to O within 2.65, 2.35 and 2.5 Å, and to H within 2.45, 2.2 and 2.25. A bond to O is broken or made if it passes that by 0.15 Å on both sides. Coordinates are in Å from the O, the vacant site, the H or the middle of two H.", "film's_making": "The film is modelled by 7 cubic, periodic and stoichiometric cells of 161 atoms, with no surface and no hydrogen of their own. A learned potential cooled each from a melt, at 10 K/ps from 1,900 to 700 K, at no pressure. 1 more of this film's cells was dropped for beginning to crystallise. r²SCAN relaxed the cells to zero pressure, though a cube keeps a shear stress of about 1 GPa, and aged them: it put a vacancy (neutral, and +2) or a proton at each O, or a hydride beside each metal atom, relaxed, undid that and relaxed again, and kept any form that was over 0.04 eV lower with no O–O or metal–metal bond. A wider search can still find lower ones. A sputtered or ALD film isn't made so, and its structure may differ.", "known_errors": "At 34 sites r²SCAN's search was repeated with twice the effort and another seed. Of their 50 lowest barriers, 37 stayed within 0.05 eV. The rest moved by a median of 24%, and three several-fold, mostly as the defect began in another form. At the full cutoff and with opposite finite differences, 12 hops' r²SCAN prefactors moved by 0.08 of a decade (root mean square; 20%), but the harmonic approximation itself wasn't tested. Converged again in cells eight times as large, in r²SCAN at the lower cutoff, 61 barriers moved by 0.10 eV (root mean square; 12% of their mean), and most where the defect rearranges the film widely. Nine more had saddles whose filled level lay over r²SCAN's conduction edge or within 0.3 eV of it, and at least four of those ionised. Even with their electrons kept at the defect, the nine fell by 25% on average (17% in HSE06 at those structures), and two by over 75%. At the same structures, 31 r²SCAN barriers differed in VASP by 0.05 eV (root mean square; 6%). Against the RPA at the same structures, 36 barriers of defects with H were on average 12% lower in r²SCAN, and 7 to 8% in HSE06 and DD-PBE0, while HISS's scattered by 12%. For 24 of bare vacancies, the root mean square difference was 5% in HSE06 and DD-PBE0, 10% in r²SCAN and 14% in HISS. ", "lab_check": "We found no measurement of single hops in a film, or of H⁻'s, so only H⁺'s long-range diffusion was tested. For H⁺ in crystalline In₂O₃, HSE06's diffusivity at 450 °C was 6 times the measured one, within our bar of 30 times, but its activation energy was 44% (0.21 eV) too high, which misses our bar of 25%. In amorphous InGaZnO₄, HSE06's diffusivity (a geometric mean of eight cells) was off from four measured ones by a factor of 12 (from the logarithms' root mean square), within the bar of 30, being about 12 times too low at 100 °C and 19 times too high at 400. Its activation energy was 54% (0.44 eV) over the slope through those four, which misses the bar of 25%, and the other methods' were 46 to 68% over. The search was widened after the first comparison, in which HSE06 had a factor of 14 and 61%. The four are from one study, by way of a later paper's figure, of films rich in H whose ratio we took to be 1:1:1, and don't lie on one line: deuterium's slope up to 200 °C is 0.89 eV, and H's from 300 °C is 1.29. In crystalline ZnO, where we set no bar as measured slopes disagree, HSE06's diffusivity at 300 °C was about 85 times two measured ones, which traps may lower. Models of films' anneals and transistors' drift that were built on like calculations have missed their tests against measurements.", "cell": {"atoms": "In28 Ga14 Zn28 O91", "side_Å": 12.62, "film's_density_g/cm³": 6.03}, "site": "cell 3, site 140, an O that was chosen at random, apart from its cell's others", "charges": [{"charge": "+1", "start": {"hydrogen_is": "a hydroxyl", "hydrogen": [{"nearest_O_Å": 0.979, "next_O_Å": 1.67, "between_those_O_Å": 2.58, "nearest_O's_metals": "Zn at 1.94 Å (4 O), In at 2.06 Å (5 O)", "Bader_charge_e": 0.61}]}, "search": "16 relaxations at neighbouring places, 23 NEBs and 25 saddles", "hops": [{"hop": "the proton moves to another O", "saddles_on_the_way": 1, "H_moves_Å": [1.95], "film's_change": {"furthest_move": "Zn by 0.96 Å", "move_over_0.5_Å": "3 Zn", "bonds_broken": "3 Zn–O", "bonds_made": "1 Zn–O"}, "saddle": {"its_unstable_mode_moves_most": "H", "hydrogen": [{"nearest_O_Å": 1.183, "next_O_Å": 1.26, "between_those_O_Å": 2.44, "nearest_O's_metals": "Zn at 1.92 Å (4 O), Zn at 2.06 Å (4 O), In at 2.10 Å (5 O)", "Bader_charge_e": 0.6}], "atoms_within_3.5_Å_of_the_moving_H_xyz": "H 0.00 0.00 0.00; O 1.01 -0.11 0.61; O -1.08 0.22 -0.61; Zn 0.21 1.08 1.88; In 0.21 -0.08 -2.40; O -0.61 -2.41 0.80; In -2.39 -0.64 0.84; Zn 2.40 1.28 0.02; In 1.36 -1.98 1.51; O 2.35 0.37 -1.71; O -1.65 1.04 2.26; O 1.33 2.60 1.13; O 0.31 -2.24 -2.30; O -0.19 2.06 -2.61; Zn -2.09 1.58 -2.11", "imaginary_wavenumber_cm⁻¹": 766}, "end": {"hydrogen_is": "a hydroxyl", "hydrogen": [{"nearest_O_Å": 1.014, "next_O_Å": 1.55, "between_those_O_Å": 2.56, "nearest_O's_metals": "In at 2.14 Å (6 O), In at 2.17 Å (6 O)", "Bader_charge_e": 0.61}]}, "end_over_the_start_eV": {"r²SCAN": 0.16, "HSE06": 0.18, "DD-PBE0": 0.17, "HISS": 0.14}, "barrier_eV": {"r²SCAN": 0.35, "HSE06": 0.36, "DD-PBE0": 0.36, "HISS": 0.31}, "barrier's_range_across_methods": {"eV": 0.05, "percent_of_their_mean": 14}, "zero-point_change_eV": -0.08, "rates": {"100 °C": {"prefactor_THz": 29.0, "log10_of_the_rate_per_second": {"r²SCAN": 8.7, "HSE06": 8.6, "DD-PBE0": 8.6, "HISS": 9.2}, "range_in_decades": 0.7, "H's_rate_over_D's": 3.5}, "250 °C": {"prefactor_THz": 12.0, "log10_of_the_rate_per_second": {"r²SCAN": 9.7, "HSE06": 9.6, "DD-PBE0": 9.6, "HISS": 10.1}, "range_in_decades": 0.5, "H's_rate_over_D's": 2.6}, "400 °C": {"prefactor_THz": 7.4, "log10_of_the_rate_per_second": {"r²SCAN": 10.2, "HSE06": 10.2, "DD-PBE0": 10.2, "HISS": 10.5}, "range_in_decades": 0.4, "H's_rate_over_D's": 2.1}}}, {"hop": "the proton moves to another O", "saddles_on_the_way": 1, "H_moves_Å": [2.51], "film's_change": {"furthest_move": "Zn by 1.00 Å", "move_over_0.5_Å": "2 Zn", "bonds_broken": "2 Zn–O", "bonds_made": "1 Zn–O"}, "saddle": {"its_unstable_mode_moves_most": "H", "hydrogen": [{"nearest_O_Å": 1.218, "next_O_Å": 1.25, "between_those_O_Å": 2.39, "nearest_O's_metals": "In at 2.12 Å (5 O), In at 2.24 Å (5 O), In at 2.31 Å (6 O)", "Bader_charge_e": 0.6}], "atoms_within_3.5_Å_of_the_moving_H_xyz": "H 0.00 0.00 0.00; O -0.52 -1.07 0.23; O 0.91 0.84 0.18; In 1.46 -0.88 1.25; Zn 0.04 2.17 1.24; O -1.51 1.72 -1.11; In -1.29 -1.96 -1.53; In -2.69 0.82 0.32; O 0.15 -0.96 -2.75; In -0.04 1.23 -2.69; O 0.24 -1.11 2.99; In -1.40 -2.03 2.14; Zn 2.25 2.44 -0.42; O -3.08 -0.86 -1.04; O -2.58 -0.23 2.25; O 2.19 1.59 -2.15; O -1.76 2.35 1.82", "imaginary_wavenumber_cm⁻¹": 1142}, "end": {"hydrogen_is": "a hydroxyl", "hydrogen": [{"nearest_O_Å": 0.983, "next_O_Å": 1.94, "between_those_O_Å": 2.69, "nearest_O's_metals": "In at 2.16 Å (5 O), In at 2.26 Å (5 O), In at 2.33 Å (6 O)", "Bader_charge_e": 0.58}]}, "end_over_the_start_eV": {"r²SCAN": 0.61, "HSE06": 0.66, "DD-PBE0": 0.66, "HISS": 0.65}, "barrier_eV": {"r²SCAN": 0.86, "HSE06": 0.91, "DD-PBE0": 0.92, "HISS": 0.97}, "barrier's_range_across_methods": {"eV": 0.11, "percent_of_their_mean": 12}, "zero-point_change_eV": -0.11, "rates": {"100 °C": {"prefactor_THz": 260.0, "log10_of_the_rate_per_second": {"r²SCAN": 2.8, "HSE06": 2.1, "DD-PBE0": 2.0, "HISS": 1.3}, "range_in_decades": 1.4, "H's_rate_over_D's": 5.2}, "250 °C": {"prefactor_THz": 71.0, "log10_of_the_rate_per_second": {"r²SCAN": 5.5, "HSE06": 5.1, "DD-PBE0": 5.0, "HISS": 4.5}, "range_in_decades": 1.0, "H's_rate_over_D's": 3.1}, "400 °C": {"prefactor_THz": 38.0, "log10_of_the_rate_per_second": {"r²SCAN": 7.1, "HSE06": 6.8, "DD-PBE0": 6.7, "HISS": 6.3}, "range_in_decades": 0.8, "H's_rate_over_D's": 2.4}}, "notes": ["At the end, relaxing in HSE06 led to another structure, with a move of 0.5 Å, so that has no value."]}, {"hop": "the proton moves to another O", "saddles_on_the_way": 1, "H_moves_Å": [1.65], "film's_change": {"furthest_move": "Zn by 0.87 Å", "move_over_0.5_Å": "1 Zn", "bonds_broken": "1 Zn–O", "bonds_made": "1 Zn–O"}, "saddle": {"its_unstable_mode_moves_most": "H", "hydrogen": [{"nearest_O_Å": 1.244, "next_O_Å": 1.26, "between_those_O_Å": 2.49, "nearest_O's_metals": "Zn at 2.07 Å (5 O), In at 2.08 Å (5 O), Zn at 2.10 Å (4 O)", "Bader_charge_e": 0.6}], "atoms_within_3.5_Å_of_the_moving_H_xyz": "H 0.00 0.00 0.00; O -0.63 0.84 0.66; O 0.79 -0.85 -0.48; Zn 1.86 0.70 -1.17; In -0.94 -0.69 2.03; O 0.12 1.79 -1.66; Zn 0.34 2.62 0.09; In 0.11 -1.92 -2.19; O -1.97 -0.89 -2.09; Ga 1.23 -2.84 0.44; O 0.87 -0.23 3.00; Zn 2.10 1.03 2.16; In -2.04 1.30 -2.09; O -0.03 -2.60 1.87; O -2.87 -1.01 1.09; O 3.13 0.75 0.48; Zn -2.12 2.17 1.25", "imaginary_wavenumber_cm⁻¹": 1190}, "end": {"hydrogen_is": "a hydroxyl", "hydrogen": [{"nearest_O_Å": 0.983, "next_O_Å": 1.98, "between_those_O_Å": 2.93, "nearest_O's_metals": "Zn at 2.05 Å (5 O), In at 2.15 Å (6 O), Ga at 2.31 Å (5 O)", "Bader_charge_e": 0.59}]}, "end_over_the_start_eV": {"r²SCAN": 0.57, "HSE06": 0.62, "DD-PBE0": 0.62, "HISS": 0.6}, "barrier_eV": {"r²SCAN": 0.91, "HSE06": 0.99, "DD-PBE0": 1.0, "HISS": 1.08}, "barrier's_range_across_methods": {"eV": 0.17, "percent_of_their_mean": 17}, "zero-point_change_eV": -0.14, "rates": {"100 °C": {"prefactor_THz": 640.0, "log10_of_the_rate_per_second": {"r²SCAN": 2.6, "HSE06": 1.5, "DD-PBE0": 1.3, "HISS": 0.2}, "range_in_decades": 2.3, "H's_rate_over_D's": 6.1}, "250 °C": {"prefactor_THz": 130.0, "log10_of_the_rate_per_second": {"r²SCAN": 5.4, "HSE06": 4.6, "DD-PBE0": 4.5, "HISS": 3.7}, "range_in_decades": 1.7, "H's_rate_over_D's": 3.4}, "400 °C": {"prefactor_THz": 63.0, "log10_of_the_rate_per_second": {"r²SCAN": 7.0, "HSE06": 6.4, "DD-PBE0": 6.3, "HISS": 5.7}, "range_in_decades": 1.3, "H's_rate_over_D's": 2.5}}}], "notes": ["At the start, relaxing in HSE06 led to another structure, with a move of 0.5 Å, so that has no value."]}, {"charge": "−1", "start": {"hydrogen_is": "H on metal", "hydrogen": [{"nearest_O_Å": 2.476, "its_metals": "Zn at 1.54 Å (3 O), Zn at 1.94 Å (4 O)", "Bader_charge_e": -0.41}]}, "search": "22 relaxations at neighbouring places, 14 NEBs and 17 saddles", "ionising": "It can give electrons to the conduction band, as it becomes a hydroxyl. In r²SCAN the lowest such way found has its top 0.97 eV over the start. That is only an upper bound, and has no rate, since the band lies well over its true edge at this k-point. That way is lower than any hop that was found at this charge, so in r²SCAN it would probably ionise first.", "hops": [{"hop": "H moves among the metals", "saddles_on_the_way": 1, "H_moves_Å": [4.08], "film's_change": {"furthest_move": "O by 1.05 Å", "move_over_0.5_Å": "4 O and 1 Zn", "bonds_broken": "2 In–O and 3 Zn–O", "bonds_made": "1 In–O and 3 Zn–O"}, "saddle": {"its_unstable_mode_moves_most": "H", "hydrogen": [{"nearest_O_Å": 2.248, "its_metals": "Zn at 2.01 Å (4 O), In at 2.02 Å (5 O)", "Bader_charge_e": -0.46}], "atoms_within_3.5_Å_of_the_moving_H_xyz": "H 0.00 0.00 0.00; Zn -0.08 -0.68 1.89; In 0.05 -1.71 -1.08; O 1.23 0.93 1.64; Zn 2.23 -0.38 0.46; O -0.51 0.12 -2.35; O 0.96 -2.01 0.96; O -1.96 -1.63 -0.48; Zn 0.51 1.77 -2.04; Ga 0.69 2.54 1.01; O 2.22 -1.37 -1.25; Zn -2.49 -0.29 -1.89; O -1.12 2.63 1.32; O -1.91 -0.75 2.55; O 1.20 3.06 -0.68", "imaginary_wavenumber_cm⁻¹": 250}, "end": {"hydrogen_is": "H on metal", "hydrogen": [{"nearest_O_Å": 2.445, "its_metals": "Zn at 1.66 Å (4 O), In at 1.80 Å (4 O)", "Bader_charge_e": -0.37}]}, "end_over_the_start_eV": {"r²SCAN": 0.05, "HSE06": 0.01, "DD-PBE0": -0.01, "HISS": -0.19, "HSE06, relaxed": 0.03}, "barrier_eV": {"r²SCAN": 1.22, "HSE06": 1.14, "DD-PBE0": 1.14, "HISS": 1.09, "HSE06, relaxed": 1.17}, "barrier's_range_across_methods": {"eV": 0.13, "percent_of_their_mean": 11}, "zero-point_change_eV": -0.02, "rates": {"100 °C": {"prefactor_THz": 11.0, "log10_of_the_rate_per_second": {"HSE06": -2.4, "DD-PBE0": -2.3, "HISS": -1.7, "HSE06, relaxed": -2.8}, "range_in_decades": 1.1, "H's_rate_over_D's": 1.8}, "250 °C": {"prefactor_THz": 9.6, "log10_of_the_rate_per_second": {"HSE06": 2.0, "DD-PBE0": 2.0, "HISS": 2.5, "HSE06, relaxed": 1.7}, "range_in_decades": 0.8, "H's_rate_over_D's": 1.5}, "400 °C": {"prefactor_THz": 8.7, "log10_of_the_rate_per_second": {"HSE06": 4.4, "DD-PBE0": 4.4, "HISS": 4.8, "HSE06, relaxed": 4.1}, "range_in_decades": 0.6, "H's_rate_over_D's": 1.4}}, "notes": ["At the saddle, in r²SCAN, the highest filled level lies over the conduction edge or within 0.3 eV of it, so in a larger cell the band may take its electrons."]}, {"hop": "H moves among the metals", "saddles_on_the_way": 2, "H_moves_Å": [3.94], "film's_change": {"furthest_move": "O by 1.05 Å", "move_over_0.5_Å": "2 O and 1 Zn", "bonds_broken": "1 In–O and 3 Zn–O", "bonds_made": "2 In–O, 1 Ga–O and 2 Zn–O"}, "saddle": {"its_unstable_mode_moves_most": "H", "hydrogen": [{"nearest_O_Å": 2.168, "its_metals": "Ga at 1.65 Å (4 O), Zn at 2.22 Å (4 O)", "Bader_charge_e": -0.44}], "atoms_within_3.5_Å_of_the_moving_H_xyz": "H 0.00 0.00 0.00; Ga -1.52 0.64 0.03; O 1.81 0.36 -1.13; Zn -0.37 -2.14 -0.46; O -1.81 -1.17 0.75; O 1.02 -2.06 0.89; O -1.17 1.37 -1.72; O -1.01 2.13 1.09; In 2.49 -0.45 0.73; In -0.27 -1.15 2.40; Zn 0.76 1.95 -1.69; O 1.32 0.27 2.56; Zn 0.54 2.00 2.19", "imaginary_wavenumber_cm⁻¹": 300}, "end": {"hydrogen_is": "H on metal", "hydrogen": [{"nearest_O_Å": 2.441, "its_metals": "Zn at 1.68 Å (3 O), In at 1.94 Å (5 O), In at 2.26 Å (6 O)", "Bader_charge_e": -0.47}]}, "end_over_the_start_eV": {"r²SCAN": 0.35, "HSE06": 0.42, "DD-PBE0": 0.43, "HISS": 0.51, "HSE06, relaxed": 0.44}, "barrier_eV": {"r²SCAN": 1.28, "HSE06": 1.34, "DD-PBE0": 1.35, "HISS": 1.41, "HSE06, relaxed": 1.37}, "barrier's_range_across_methods": {"eV": 0.13, "percent_of_their_mean": 10}, "zero-point_change_eV": -0.01, "rates": {"100 °C": {"prefactor_THz": 4.6, "log10_of_the_rate_per_second": {"r²SCAN": -4.6, "HSE06": -5.5, "DD-PBE0": -5.6, "HISS": -6.4, "HSE06, relaxed": -5.9}, "range_in_decades": 1.8, "H's_rate_over_D's": 1.4}, "250 °C": {"prefactor_THz": 4.2, "log10_of_the_rate_per_second": {"r²SCAN": 0.3, "HSE06": -0.3, "DD-PBE0": -0.4, "HISS": -1.0, "HSE06, relaxed": -0.6}, "range_in_decades": 1.3, "H's_rate_over_D's": 1.3}, "400 °C": {"prefactor_THz": 4.0, "log10_of_the_rate_per_second": {"r²SCAN": 3.0, "HSE06": 2.6, "DD-PBE0": 2.5, "HISS": 2.1, "HSE06, relaxed": 2.3}, "range_in_decades": 1.0, "H's_rate_over_D's": 1.3}}}]}], "note_on_the_runs": "A run of rough relaxations has up to four, with the time of all and the steps of the longest.", "run_times": ["rough r²SCAN relaxations of a search, in our DFT code, 10 runs (162 atoms): 117 to 567 s each on 8 vCPUs (AMD EPYC).", "rough r²SCAN bands, with their saddles and descents, in our DFT code, 37 runs (162 atoms): 88 to 2,060 s each on 8 vCPUs (AMD EPYC).", "r²SCAN saddle search and single point, in our DFT code, 6 runs (162 atoms): 254 to 742 s each on 8 vCPUs (AMD EPYC).", "single points in HSE06, DD-PBE0, HISS, with the search for lower states, in our DFT code, 10 runs (162 atoms): 35 to 109 s each on one H200.", "HSE06 saddle search and single point, in our DFT code, 5 runs (162 atoms): 24 to 35 s each on one H200.", "r²SCAN relaxation and single point, in our DFT code, 5 runs (162 atoms): 205 to 262 s each on 8 vCPUs (AMD EPYC).", "HSE06 relaxation and single point, in our DFT code, 5 runs (162 atoms): 19 to 35 s each on one H200.", "the whole cell's rough r²SCAN force constants, by finite differences, in our DFT code, 7 runs (162 atoms): 178 to 210 s each on one H200."]}